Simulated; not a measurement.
{"formula": "CaZnO2", "space_group": "Pna2_1", "property": "surface energy and band edges", "of": {"face": "(1 1 0)", "terminations": ["ZnO, with ZnO at 0.54 Å beneath it as cut", "O, with Zn at 0.22 Å, O at 0.48 Å and Ca at 0.56 Å beneath it as cut"]}, "method": {"name": "r²SCAN on a slab, with HSE06 for the band edges that are marked so", "program": "dft", "known_error": "In our tests on ten faces, ionisation energies were on average 0.4 eV off in HSE06 and 0.8 in r²SCAN, and up to 1.1 and 1.7 too low (MgO), and seven faces' affinities 0.3 and 0.4 eV off on average, and up to 0.9 and 1.2; the surface energy is untested."}, "notes": ["The band edges are the crystal's own, and leave out the face's states in the gap, which either side may hold.", "The cut breaks 8.2 Zn–O (1.94 to 2.02 Å) and 4.1 Ca–O (2.20 to 2.21 Å) bonds per nm², for the two new faces together.", "The slab's two sides differ, so its energy and stress are their means, and any pair of numbers is in the order of the terminations.", "The slab is bare and stoichiometric. A learned potential (PET-OMat) chose its cut and starting positions, from which r²SCAN relaxed it, with its middle held. A reconstruction may have been missed.", "The remaining notes are on the crystal's structure and ground state.", "The gap in r²SCAN is typically 20 to 30% too narrow, by our tests."], "caution": "The crystal's structure or ground state is in some doubt; see the notes after the results.", "structure": {"cell": {"a": 6.136, "b": 7.158, "c": 5.151}, "sites": [["Ca", "4a", 0.1047, 0.1218, 0], ["Zn", "4a", 0.0729, 0.6293, 0.019], ["O", "4a", 0.047, 0.6073, 0.4016], ["O", "4a", 0.1031, 0.1405, 0.4508]], "relaxed_in": "r²SCAN", "starting_structure": "a calculated one from the Alexandria database", "slab": {"atoms": 80, "thickness_A": 23.3, "surface_cell": {"a": 5.15, "b": 9.43, "gamma": 90.0}}}, "values": {"mean_surface_energy_J_per_m2": 1.05, "ionisation_energy_eV": [6.75, 5.02], "electron_affinity_eV": [4.03, 2.31], "ionisation_energy_hse06_eV": [7.49, 5.78], "electron_affinity_hse06_eV": [3.65, 1.94], "filled_surface_states_above_valence_top_eV": 0.3, "mean_tensile_surface_stress_averaged_over_directions_N_per_m": -0.1, "outer_atoms_move_out_from_slab_middle_A": [{"O": 0.04, "Zn": -0.28}, {"O": -0.22}]}, "ground_state": {"method": "r²SCAN", "program": "dft", "energy_above_hull_meV_per_atom": 91, "magnetic_order": "none"}, "notes_on_the_results": {"notes": ["Another cut of this face gives 0.98 J/m², as the mean of its two sides.", "The remaining notes are on the crystal's structure and ground state.", "Another structure of this formula, one built by analogy with a form of SrZnO₂, in space group Pnma, lies 57 meV per atom below the crystal."]}, "run_times": {"this_property": ["The learned potential PET-OMat, first guess at the structure, which DFT may not use (16 atoms): 11 s on 4 vCPUs (Intel Xeon).", "The learned potential PET-OMat, screening and relaxations of candidate slabs, 3 runs (at most 128 atoms): from 37 s (1 face) to 11 min (13 faces) on 16 vCPUs, summing to 13 min.", "r²SCAN relaxation in a fixed cell, 11 runs (cell with vacuum): from 14 s (32 atoms, 12 k-points, 4 steps) to 2.5 min (80 atoms, 8 k-points, 5 steps) on 16 vCPUs, summing to 9.6 min.", "r²SCAN single point, 9 runs: from 15 s (16 atoms, 48 k-points) to 65 s (32 atoms, 16 k-points, cell with vacuum) on 4 vCPUs (Intel Xeon), summing to 4.5 min.", "r²SCAN single point, 12 runs (cell with vacuum): from 16 s (48 atoms, 6 k-points) to 1.8 min (80 atoms, 12 k-points) on 16 vCPUs, summing to 8.8 min.", "r²SCAN single point with band energies, 5 runs (cell with vacuum): from 59 s (48 atoms, 12 k-points, bands at 29 k-points) to 4.3 min (80 atoms, 12 k-points, bands at 22 k-points) on 16 vCPUs, summing to 9.6 min.", "r²SCAN single point with band energies, 2 runs (16 atoms, bands at 1 k-point): 12 s (36 k-points) and 13 s (54 k-points) on 4 vCPUs (Intel Xeon).", "HSE06 single point with band energies (16 atoms, 54 k-points, bands at 1 k-point): 48 s on 16 vCPUs (Intel Xeon).", "HSE06 single point, 5 runs (6 k-points, cell with vacuum): from 52 s (32 atoms) to 1.8 min (48 atoms) on 16 vCPUs (Intel Xeon), summing to 6.2 min.", "Together these used 13 vCPU-hours.", "These runs were for 6 cuts of its faces together."]}}